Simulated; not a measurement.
{"formula": "BaP2TeO8", "space_group": "R32", "property": "refractive index and optical absorption", "method": {"name": "r²SCAN with spin–orbit coupling, by independent particles, with the shift that would give HSE06's gap without the coupling, and without excitons, local fields or phonons", "program": "dft", "known_error": "In our tests it missed 15 measured gaps of compounds of Tl, Pb or Bi by 0.4 eV on average, mostly too low, and eight refractive indices were 4% too high."}, "notes": ["Each transition is smeared by 0.1 eV, which limits how well an onset is placed.", "The remaining notes are on the crystal's structure and ground state.", "The gap in r²SCAN is typically 20 to 30% too narrow, by our tests.", "With spin–orbit coupling a gap in r²SCAN is usually too narrow, so it needn't be nearer the real one than the gap without."], "structure": {"cell": {"a": 4.898, "c": 23.916}, "sites": [["Ba", "3a", 0, 0, 0], ["P", "6c", 0, 0, 0.2465], ["Te", "3b", 0, 0, 0.5], ["O", "6c", 0, 0, 0.3098], ["O", "18f", 0.0156, 0.3064, 0.2251]], "relaxed_in": "r²SCAN", "starting_structure": "a calculated one from the Alexandria database"}, "values": {"refractive_index_at_long_wavelengths": 1.92, "electronic_permittivity": 3.68, "refractive_index_at_589_nm": 1.97, "refractive_index_at_589_nm_by_polarisation": {"across c": 1.96, "along c": 2.0}, "birefringence_at_long_wavelengths": 0.049, "birefringence_at_589_nm": 0.043, "abbe_number": 21, "onset_of_direct_absorption_at_1_per_μm_eV": 4.18, "onset_above_band_gap_eV": 0.12, "onset_of_direct_absorption_at_10_per_μm_eV": 4.18, "direct_absorption_at_589_nm_per_μm": 0, "efficiency_of_an_ideal_solar_cell_0.5_μm_thick_by_direct_absorption_percent": 0.0}, "ground_state": {"method": "r²SCAN", "program": "dft", "energy_above_hull_meV_per_atom": 79, "magnetic_order": "none"}, "notes_on_the_results": {"notes": ["Every transition is moved up by 0.81 eV, which without the coupling would make the least direct gap 4.51 eV, as in HSE06. The coupling narrows r²SCAN's least direct gap by 0.33 eV, to 3.37 eV, which the shift makes 4.18 eV. It narrows r²SCAN's band gap by 0.33 eV, and the same change turns the 4.39 eV in HSE06 into 4.07 eV.", "Up to 11 eV, the mean ε₂, smoothed by 0.1 eV, has 7 peaks, of which the lowest in energy and the most prominent are 3.9 at 4.3 eV, 3.9 at 4.9 eV, 5.1 at 6.4 eV and 3.2 at 7.8 eV.", "Without the coupling, by the same functional and shift, absorption would reach 1 per μm at 4.51 eV, which is 0.12 eV above its band gap of 4.39 eV; the index at 589 nm would be 1.97; the Abbe number would be 22.4; a film's efficiency would be 0.0%.", "The onsets share the error of HSE06's gap. In our tests on crystals other than halides to which it gave 4 to 6 eV, HSE06 missed 14 measured band gaps by 0.4 eV on average, nearly always too narrow, and 28 edges of absorption by as much, either way."]}, "run_times": {"this_property": ["r²SCAN single point (12 atoms, 64 k-points): 8 s on 4 vCPUs (AMD EPYC).", "HSE06 single point with band energies (12 atoms, 32 k-points, bands at 2 k-points): 18 s on 16 vCPUs (AMD EPYC).", "r²SCAN+SOC single point with band energies (12 atoms, 64 k-points, with a search for the band edges over many further k-points): 15 s on 16 vCPUs (AMD EPYC).", "r²SCAN+SOC single point with independent-particle optics (12 atoms, 196 k-points, 12,544-point k-mesh for the optics, 168 bands): 12 min on 16 vCPUs (AMD EPYC).", "r²SCAN single point with independent-particle optics (12 atoms, 196 k-points, 12,544-point k-mesh for the optics, 84 bands): 1.8 min on 16 vCPUs (AMD EPYC).", "r²SCAN single point with independent-particle optics (12 atoms, 108 k-points, 84 bands, k·p interpolation between the k-points): 26 s on 4 vCPUs (AMD EPYC).", "Together these used 3.8 vCPU-hours."]}}